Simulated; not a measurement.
{"formula": "HfFe2", "space_group": "P6_3/mmc", "property": "surface energy and work function", "of": {"face": "(0 0 0 1)", "terminations": ["half a plane of Hf, with Fe at 0.50 Å beneath it as cut", "half a plane of Hf, with 3 Fe at 1.53 Å beneath it as cut"]}, "method": {"name": "r²SCAN on a slab", "program": "dft", "known_error": "In our r²SCAN tests on four faces of Fe and Ni, work functions were 0.25 to 1.0 eV too low, and Fe's mean surface energy matched measurement; other magnets' are untested."}, "notes": ["The slab was started in the crystal's magnetic order, and no other was tried at the face.", "The surface stress is rough: in our test on one face of a metal, it went from 0.8 to 1.9 N/m with the mesh and the thickness.", "The moments are sizes, for each element's outermost atoms, however deep those lie. Each is within a sphere whose radius is about 0.4 of its atom's shortest bond, so a change in that bond at the face changes the value by that alone.", "The cut leaves half of one plane on each side, and a face that ends in a whole plane can have very different values.", "The cut breaks 41.9 Hf–Fe (2.90 to 2.92 Å), 14.0 Fe–Fe (2.49 Å) and 9.3 Hf–Hf (3.04 to 3.06 Å) bonds per nm², for the two new faces together.", "The slab's two sides differ, so its energy and stress are their means, and any pair of numbers is in the order of the terminations.", "The slab is bare and stoichiometric. A learned potential (PET-OMat) chose its cut and starting positions, from which r²SCAN relaxed it, with its middle held. A reconstruction may have been missed, and no other thickness was tried.", "The values leave out spin–orbit coupling.", "The remaining notes are on the crystal's structure and ground state.", "r²SCAN puts the magnetic metals Cr, Fe and Co too low in energy beside many of their compounds, so one that has been made can seem unstable, most of all where that element is among its competing phases.", "r²SCAN can give a metal moments that are too large, or that the real one lacks, and can choose the wrong order."], "values": {"mean_surface_energy_J_per_m2": 2.75, "work_function_eV": [3.84, 3.41], "mean_tensile_surface_stress_averaged_over_directions_N_per_m": 2.1, "outer_atoms_move_out_from_slab_middle_A": [{"Hf": -0.18}, {"Hf": -0.2}], "moment_within_spheres_of_topmost_atoms_μB": [{"Hf": 0.39, "Fe": 2.75}, {"Hf": 0.66, "Fe": 2.68}], "their_moment_within_spheres_in_the_crystal_μB": [{"Hf": 0.59, "Fe": 2.56}, {"Hf": 0.59, "Fe": 2.47}]}, "structure": {"cell": {"a": 4.983, "c": 8.105}, "sites": [["Hf", "4f", "1/3", "2/3", 0.0614], ["Fe", "2a", 0, 0, 0], ["Fe", "6h", 0.8323, 0.6646, 0.25]], "relaxed_in": "r²SCAN", "starting_structure": "a calculated one from the Materials Project", "slab": {"atoms": 48, "thickness_A": 16.2, "surface_cell": {"a": 4.98, "b": 8.63, "gamma": 90.0}}}, "ground_state": {"method": "r²SCAN", "program": "dft", "energy_above_hull_meV_per_atom": 12, "magnetic_order": "ferrimagnetic"}, "notes_on_the_results": {"notes": ["Another cut of this face gives 2.6 J/m², as the mean of its two sides.", "The remaining notes are on the crystal's structure and ground state.", "The crystal lies 12 meV per atom above another structure of this formula, one from the Materials Project in space group Fd-3m."]}, "run_times": {"this_property": ["The learned potential PET-OMat, first guess at the structure, which DFT may not use (12 atoms): 10 s on 4 vCPUs (Intel Xeon).", "The learned potential PET-OMat, screening and relaxations of candidate slabs, 3 runs (at most 96 atoms): from 59 s (1 face) to 2.5 min (12 faces) on 16 vCPUs (AMD EPYC), summing to 4.8 min.", "r²SCAN relaxation in a fixed cell, 6 runs (spin-polarised, cell with vacuum): from 1.9 min (24 atoms, 64 k-points, 5 steps) to 21 min (72 atoms, 16 k-points, 5 steps) on 16 vCPUs, summing to 56 min.", "r²SCAN single point, 12 runs (spin-polarised): from 35 s (12 atoms, 968 k-points) to 22 min (72 atoms, 36 k-points, cell with vacuum) on 16 vCPUs, summing to 70 min.", "Together these used 35 vCPU-hours.", "These runs were for 6 cuts of its faces together."]}}